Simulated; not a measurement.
{"formula": "CsPuF5", "space_group": "C2/c", "property": "refractive index and optical absorption", "method": {"name": "r²SCAN by independent particles, moved to HSE06's gap, without excitons, local fields, phonons or spin–orbit coupling", "program": "dft", "known_error": "We have no test on magnets, and in our tests on 54 other crystals with direct gaps over 1.2 eV, it missed the refractive index measured below the gap by 3% on average."}, "notes": ["Spin–orbit coupling, which is left out, splits a partly filled f shell, and may change the gap and this spectrum markedly.", "The onsets share the error of HSE06's gap. We have no test on such magnets, and in our tests on four magnetic dioxides of actinides HSE06 missed the measured gap by 0.3 eV on average.", "The remaining notes are on the crystal's structure and ground state.", "A partly filled 5f shell has several states in r²SCAN, and a calculation can end in one that is up to 0.1 eV per atom above the lowest, with another gap and another ranking of the magnetic orders.", "r²SCAN puts the filled 5f levels of plutonium too high and the empty ones too low, so the real gap may be much wider than r²SCAN's, as it was by 1.5 to 2 eV in our tests of three dioxides.", "With spin–orbit coupling a gap in r²SCAN is usually too narrow, so it needn't be nearer the real one than the gap without.", "r²SCAN can choose the wrong magnetic order, or give one to a crystal that really has none."], "caution": "Some of these results are doubtful; see the notes after them.", "structure": {"cell": {"a": 10.743, "b": 8.261, "c": 9.003, "beta": 110.76}, "sites": [["Cs", "4e", 0, 0.4751, 0.25], ["Pu", "4a", 0, 0, 0], ["F", "4e", 0, 0.0465, 0.25], ["F", "8f", -0.0002, 0.2567, 0.9776], ["F", "8f", 0.2086, -0.0074, 0.5989]], "relaxed_in": "r²SCAN", "starting_structure": "a calculated one from the Alexandria database"}, "values": {"refractive_index_at_long_wavelengths": 1.4, "electronic_permittivity": 1.96, "refractive_index_at_589_nm": 1.41, "refractive_index_at_589_nm_by_polarisation": {"at 10° from c": 1.38, "along b": 1.42, "nearly perpendicular to the bc plane": 1.43}, "birefringence_at_long_wavelengths": 0.043, "birefringence_at_589_nm": 0.042, "abbe_number": 60, "onset_of_direct_absorption_at_1_per_μm_eV": 3.85, "onset_above_band_gap_eV": 0.09, "onset_of_direct_absorption_at_10_per_μm_eV": 7.47, "direct_absorption_at_589_nm_per_μm": 0, "efficiency_of_an_ideal_solar_cell_0.5_μm_thick_by_direct_absorption_percent": 0.2}, "ground_state": {"method": "r²SCAN", "program": "dft", "energy_above_hull_meV_per_atom": 75, "magnetic_order": "ferromagnetic", "kind_of_order_is_decided_in_this_method": false}, "notes_on_the_results": {"notes": ["Every transition is moved up by 2.46 eV, which makes the least direct gap 3.76 eV, as in HSE06. That is also its band gap, to within 0.02 eV.", "The transition across r²SCAN's least direct gap, at Γ, is forbidden or nearly so: its Kane energy 2|p|²/m is under 0.01 eV. No transition at that point up to 3.0 eV higher has a mean Kane energy of 1 eV.", "Some polarisation reaches 1 per μm at 3.82 eV, and each has done so by 6.64 eV. But they don't all reach it at once until 7.13 eV.", "Up to 11 eV, the mean ε₂, smoothed by 0.1 eV, has peaks of 0.33 at 7.5 eV, 1.6 at 9.1 eV, 1.4 at 9.8 eV and 0.98 at 10.4 eV.", "The shift exceeds the gap that it corrects, so the strength of the absorption near the edge is uncertain. Where that absorption is strong, the index is uncertain too, even at long wavelengths. In a magnet one shift for all transitions is crude, and those within an ion's own shell, which colour many such crystals, are missing. With Pu, spin–orbit coupling could lower the edge by anything from almost nothing to about 1.2 eV, and no value from this spectrum is corrected for that. If p, d or f levels of Pu form a band edge, spin–orbit coupling mixes them, which can brighten a weak or forbidden transition, though not one that parity forbids, and can shrink the spread between polarisations. r²SCAN misplaces the f levels of Pu, so the transitions from or to them are unreliable.", "The remaining notes are on the crystal's structure and ground state.", "The ground state's moments on plutonium are the spins alone, without the orbital moments that spin–orbit coupling brings. The real moments on plutonium, and their order, may be quite different, or they may vanish.", "The magnetic order is undecided, since the lowest states are too close to rank with confidence."]}, "run_times": {"this_property": ["HSE06 single point with band energies, 2 runs (14 atoms, 18 k-points, bands at 7 k-points, spin-polarised): 6.4 to 10 min each on 16 vCPUs (Intel Xeon).", "PBEsol+U single point, 2 runs (14 atoms, 9 k-points, spin-polarised): 17 to 24 s each on 4 vCPUs (Intel Xeon).", "PBEsol+U search for the lowest filling of the orbitals (14 atoms, 9 k-points, spin-polarised, light settings): 80 s on 4 vCPUs (Intel Xeon).", "r²SCAN single point with independent-particle optics, 2 runs (14 atoms, 128 k-points, spin-polarised): 96 s (1 k-point for the optics, 46 empty bands) and 10 min (92 empty bands, k·p interpolation between the k-points) on 16 vCPUs (Intel Xeon).", "Together these used 7.7 vCPU-hours."]}}